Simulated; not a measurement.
{"formula": "CsAgMnTe3", "space_group": "P2_1/m", "property": "band gap", "method": {"name": "HSE06, without phonons or spin–orbit coupling", "program": "dft", "known_error": "In our tests HSE06 left no gap in two magnets that are measured to have one of about 1 eV or more."}, "notes": ["The calculation keeps the crystal's symmetry, so it could miss a gap that needs orbitals or charges to order, or atoms to pair.", "The remaining notes are on the crystal's structure and ground state.", "r²SCAN+rVV10 can give a metal moments that are too large, or that the real one lacks, and can choose the wrong order."], "caution": "The crystal's structure or ground state is in some doubt; see the notes after the results.", "structure": {"cell": {"a": 9.233, "b": 4.149, "c": 10.759, "beta": 113.03}, "sites": [["Cs", "2e", 0.248, 0.25, 0.283], ["Ag", "2e", 0.0605, 0.25, 0.5986], ["Mn", "2e", 0.688, 0.25, 0.1487], ["Te", "2e", 0.1257, 0.25, 0.8772], ["Te", "2e", 0.5202, 0.25, 0.8744], ["Te", "2e", 0.7365, 0.25, 0.4181]], "relaxed_in": "r²SCAN+rVV10", "starting_structure": "a calculated one from the Alexandria database"}, "values": {"band_gap_eV": 0.0}, "ground_state": {"method": "r²SCAN+rVV10", "program": "dft", "energy_above_hull_meV_per_atom": 92, "band_gap_eV": 0.0, "band_gap_with_spin_orbit_eV": 0.0, "magnetic_order": "ferromagnetic", "kind_of_order_is_decided_in_this_method": false}, "notes_on_the_results": {"notes": ["It isn't counted as a half-metal in HSE06: the minority spin has a gap of 1.40 eV, but the Fermi level lies at or beyond its lower edge.", "The remaining notes are on the crystal's structure and ground state.", "The magnetic order is undecided, since the lowest states are too close to rank with confidence."]}, "run_times": {"this_property": ["HSE06 single point with band energies, 2 runs (12 atoms, 48 k-points, bands at 11 k-points, spin-polarised): 40 to 43 s each on 32 vCPUs (AMD EPYC).", "PBEsol+U single point, 2 runs (12 atoms, 12 k-points, spin-polarised): 7 to 8 s each on 4 vCPUs (AMD EPYC).", "PBEsol+U search for the lowest filling of the orbitals (12 atoms, 12 k-points, spin-polarised, light settings): 7 s on 4 vCPUs (AMD EPYC).", "Together these used 46 vCPU-minutes."]}}